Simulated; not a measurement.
{"formula": "Li4MgReO6", "space_group": "C2", "property": "altermagnetism and spin splitting", "method": {"name": "r²SCAN", "program": "dft", "known_error": "Its classing of a given order agreed with a second analysis for all 137 antiferromagnets in our tests, so it is as sure as the calculated order and structure."}, "notes": ["In the calculated order, spins are opposed in all of the Re–Re pairs at 5.04 Å and in none at 5.07 Å. The real crystal's pattern can be another.", "The values leave out spin–orbit coupling.", "The remaining notes are on the crystal's structure and ground state.", "The magnetic orders were compared without spin–orbit coupling, which is strong on Re, and can change which is lowest.", "r²SCAN can choose the wrong magnetic order, or give one to a crystal that really has none."], "caution": "The crystal's structure or ground state is in some doubt; see the notes after the results.", "values": {"is_altermagnet": false, "largest_spin_moment_within_a_sphere_μB": 0.42}, "structure": {"cell": {"a": 5.071, "b": 8.881, "c": 5.042, "beta": 109.24}, "sites": [["Li", "2a", 0, 0, 0], ["Li", "2a", 0, 0.3121, 0], ["Li", "2a", 0, 0.6736, 0], ["Li", "2b", 0, 0.1683, 0.5], ["Mg", "2b", 0, 0.8257, 0.5], ["Re", "2b", 0, 0.4963, 0.5], ["O", "4c", 0.2285, 0.6542, 0.7371], ["O", "4c", 0.2301, 0.4918, 0.2775], ["O", "4c", 0.2403, 0.341, 0.7354]], "relaxed_in": "r²SCAN", "starting_structure": "a calculated one from the Open Quantum Materials Database"}, "ground_state": {"method": "r²SCAN", "program": "dft", "energy_above_hull_meV_per_atom": 24, "magnetic_order": "antiferromagnetic"}, "notes_on_the_results": {"notes": ["It isn't an altermagnet, since a translation takes one spin's atoms to the other's, which makes the two spins' bands the same at every k-point. None of the orders that were searched is one.", "The remaining notes are on the crystal's structure and ground state.", "Without a U, the gap in r²SCAN of a compound with moments on an open d shell can be several times too narrow."]}}